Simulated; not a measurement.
{"formula": "C28H22N2O18Sm2", "space_group": "P-1", "property": "point defect", "of": {"defect": "F on O's site", "site": ["O", "2i", 0.0178, 0.2132, 0.5733]}, "method": {"name": "r²SCAN+rVV10 supercell at one k-point, searched from several starting structures in PBEsol, corrected for its size, and set against HSE06's band edges", "program": "VASP 6.6.1, with our DFT code for the band edges and the permittivity, and pydefect 0.10.1 for the correction"}, "notes": ["Only the nearest neighbours are listed, so longer bonds may be left out.", "The remaining notes are on the crystal's structure and ground state.", "Sm is calculated as trivalent, with its 4f electrons held in the core, so their moment and levels are left out. Its PAW file is pslibrary's, regenerated with an added f projector that was set by agreement with VASP.", "Sm's empty 4f level may really lie below the conduction band, and narrow the gap.", "The gap in r²SCAN+rVV10 is usually too narrow, unless a real 4f level lies inside it."], "caution": "Some of these results are doubtful; see the notes after them.", "values": {"stable_charges": null, "transition_levels": null, "formation_energy_with_fermi_level_at_valence_band_top_eV": null, "formation_energy_with_fermi_level_in_mid_gap_eV": null}, "structure": {"cell": {"a": 7.218, "b": 8.42, "c": 11.875, "alpha": 74.45, "beta": 87.19, "gamma": 85.75}, "sites": [["N", "2i", 0.0102, 0.2074, 0.0659], ["H", "2i", 0.0885, 0.1143, 0.5622], ["H", "2i", 0.062, 0.1008, 0.3551], ["H", "2i", 0.1059, 0.3753, 0.8492], ["H", "2i", 0.0941, 0.305, 0.5313], ["H", "2i", 0.1387, 0.7251, 0.7969], ["H", "2i", 0.1827, 0.1319, 0.9399], ["H", "2i", 0.2072, 0.1582, 0.7176], ["H", "2i", 0.3635, 0.7515, 0.9133], ["H", "2i", 0.3937, 0.9537, 0.0837], ["H", "2i", 0.4152, 0.1343, 0.7429], ["H", "2i", 0.4283, 0.385, 0.9261], ["Sm", "2i", 0.3007, 0.6888, 0.496], ["C", "2i", 0.0217, 0.8007, 0.8186], ["C", "2i", 0.0424, 0.6273, 0.1324], ["C", "2i", 0.073, 0.4833, 0.3416], ["C", "2i", 0.0903, 0.1015, 0.2648], ["C", "2i", 0.1145, 0.7014, 0.0218], ["C", "2i", 0.1618, 0.1215, 0.0326], ["C", "2i", 0.1603, 0.5584, 0.2243], ["C", "2i", 0.2401, 0.9983, 0.235], ["C", "2i", 0.2774, 0.0229, 0.1128], ["C", "2i", 0.3058, 0.6946, -0.0004], ["C", "2i", 0.3535, 0.5572, 0.2048], ["C", "2i", 0.4066, 0.0429, 0.5148], ["C", "2i", 0.4228, 0.62, 0.0911], ["C", "2i", 0.4885, 0.4799, 0.3], ["O", "2i", 0.0178, 0.2132, 0.5733], ["O", "2i", 0.0844, 0.5714, 0.655], ["O", "2i", 0.164, 0.478, 0.4311], ["O", "2i", 0.2652, 0.9584, 0.5345], ["O", "2i", 0.2924, 0.1203, 0.7811], ["O", "2i", 0.335, 0.89, 0.3094], ["O", "2i", 0.4071, 0.1898, 0.517], ["O", "2i", 0.4284, 0.6546, 0.7011], ["O", "2i", 0.4819, 0.4464, 0.6218]], "relaxed_in": "r²SCAN+rVV10", "starting_structure": "a measured one from the Crystallography Open Database"}, "ground_state": {"method": "r²SCAN+rVV10", "program": "our DFT code", "energy_above_hull_meV_per_atom": 171, "magnetic_order_without_4f_moments": "none"}, "notes_on_the_results": {"notes": ["Charges from +1 to −1 were calculated, in a supercell of 144 atoms whose images lie 10.7 Å apart. There, at one mean-value k-point, away from Γ, VASP relaxed 14 defect structures with PBEsol, and then, with r²SCAN+rVV10, the best at each charge that the defect held. A relaxation stops, often at its first step in the second functional, once it is predicted to gain under 4 meV more in the first or 8 meV in the second, and that gain is counted. One that runs out of steps may have up to 50 meV left. The size correction (after Kumagai and Oba) uses a static permittivity of 4.2 to 5.8 by axis. Of three sites it is on the one that is lowest at a charge of +1, by 0.65 and 1.24 eV in PBEsol. Its other charges were started only there, and on another site its levels may differ. Of the nine sites that O has, only three were calculated.", "The band edges are HSE06's, by our DFT code, 4.1 eV apart. Aligned by the mean electrostatic potential, HSE06's valence-band top lies 0.39 eV below r²SCAN+rVV10's, and its conduction-band bottom 0.37 eV above r²SCAN+rVV10's, whose gap is 3.30 eV with the supercell's settings. The 4f electrons of Sm are held in the core, so any band edge, level or trapping that they would bring is left out. Unless it is said below, a deep level stays put while those edges move, so its depth changes by that edge's shift.", "The defect's levels aren't settled, since at a charge of −1 a run didn't finish or didn't settle.", "The study goes on without counting those runs of the defect, so none of the numbers below is settled. As the Fermi level rises through the gap, the defect's charge goes from +1 to 0, then −1. (+1/0) lies 1.81 eV above the valence-band top and 2.25 eV below the conduction-band bottom: its electron traps itself on and around one C (one with 1 C and 2 O neighbours). That comes from the closed shell's own orbital, counted from the band edge, which avoids the self-interaction that spreads such a carrier. This level moves with that edge, so HSE06's shift is no part of its depth. In our tests an electron that spreads this far over its neighbours came out up to 1 eV deeper than in HSE06, where that charge often wasn't stable. (0/−1) isn't settled: it comes out 3.89 eV above the valence-band top and 0.17 eV below the conduction-band bottom, but would move towards the trapped electron's level by as much as that one is too deep. The crossing (+1/−1) doesn't depend on that, and lies 2.85 eV above the valence-band top. A missing state could only deepen the donor level.", "At a charge of +1, it has 2 H at 1.40 to 1.48 Å, where O had 2 H at 0.98 Å, and lies 0.4 Å off the site. At a charge of −1, it has 1 H at 1.71 Å, where O had 2 H at 0.98 Å (of which 2 H are now 2.25 to 2.43 Å away), and lies 1.1 Å off the site, and 2 H atoms have moved 1.0 to 1.1 Å off their sites. At a charge of 0 the defect has the trapped electron. 26% of its orbital is on one C, with 59% in all on four O and 12% on another C nearby. The first C's 2 bonds to O, of 1.22 to 1.31 Å, lengthen by between 0.05 and 0.08 Å, and its bond to C, of 1.54 Å, shortens by 0.12 Å. Farther out, one H at 1.92 Å moves most, by 0.18 Å.", "Formation energy, not settled: 1.20 eV with the Fermi level in mid-gap (−0.61 eV at the valence-band top and 1.03 eV at the conduction-band bottom), with chemical potentials, counted from the elements at 0 K, of −3.78 eV for F and −2.36 eV for O, in equilibrium with elemental C, solid H₂O from the Materials Project, solid (NH₄)₄(CO₃)(HCO₃)₂·H₂O from the Materials Project, solid Sm(CO₃)(OH) from the Materials Project, solid SmF₃ from the Materials Project and solid NH₄HCO₃ from the Materials Project. By these energies the crystal can't form from H₂, N₂ and O₂ at 1000 K and 1 bar (−0.71 eV for H, −1.03 eV for N and −1.10 eV for O), so, of the growths that its competing phases allow, the one that needs the least of those gases is taken, whether or not it is the best. Where the energy is below zero, the defect would form until it had moved the Fermi level. The competing phases have Sm only as trivalent, so a real phase with another valence could raise the defect's least cost. These energies put the crystal 171 meV per atom above its competing phases of other formulas, so it is taken as level with them, which narrows the chemical potentials' range or fixes them.", "At a charge of 0 the defect can capture a hole from the valence-band top, which frees 1.81 eV. Its luminescence isn't settled, since its levels aren't, so these numbers are only for information. The atoms then move, by 2.4 amu^½ Å in mass-weighted distance, and give 1.08 eV to phonons, so the emission peaks at 0.73 eV. Of that relaxation, 0.22 eV is the correction for the cell's size, mostly for the ions' polarisation beyond it. The motion and its forces are only those within the cell. By the forces that set off that motion, the phonons' mean energy is 159 meV, and so the Huang–Rhys factor is 6.8. That makes the band 0.97 eV wide at half its height in the cold, and 0.98 eV at 300 K. The two states' parabolas cross 0.12 eV up, which is the classical barrier to capture without light. Any error in HSE06's gap passes into these energies.", "At a charge of −1 at least one starting structure didn't settle, or rearranged the whole cell, and is left out."], "on_the_method": {"known_error": "Twenty donors' levels were 0.15 eV from measured ones on average, but the seven deeper than 0.1 eV were 0.4 off and the worst 1.4; formation energies were 0.5 eV off for Schottky and Frenkel pairs, nearly all in halides, and a like calculation of neutral oxygen vacancies was 0.8 eV off."}}, "run_times": {"this_property": ["Our DFT code, r²SCAN single point, 2 runs (72 atoms): 28 s (18 k-points) and 67 s (72 k-points) on 16 vCPUs (Intel Xeon).", "Our DFT code, r²SCAN single point with band energies, 4 runs (72 atoms): from 26 s (18 k-points, bands at 15 k-points) to 76 s (18 k-points, bands at 96 k-points) on 16 vCPUs (Intel Xeon), summing to 3.5 min.", "Our DFT code, HSE06 single point with band energies (72 atoms, 12 k-points, bands at 4 k-points): 6.2 min on 32 vCPUs (Intel Xeon).", "Our DFT code, r²SCAN DFPT Γ-point phonons, permittivity and Born charges with their ground state (72 atoms, 18 k-points, 144-point k-mesh for the field's response in a reduced basis): 4.4 h on 16 vCPUs (Intel Xeon).", "pydefect, finite-size charge corrections, 20 runs: 2 to 8 s each on 4 vCPUs, summing to 64 s.", "Its runs, timed or not, include those on the perfect crystal, and any on an element, but not those behind its hull of competing phases."]}}